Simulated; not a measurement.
{"formula": "C20H19N", "space_group": "P-1", "property": "orbital make-up of the electronic states", "method": {"name": "r²SCAN+rVV10, with Löwdin's projections of the states", "program": "our DFT code", "known_error": "In our tests on 61 crystals, our DFT code and VASP agreed within 0.05 eV on a centre and 1 point on a share nine times in ten, but another choice of orbitals often changes a share by 10 to 60% of itself, and typically moves a centre by 0.1 eV, or by 0.3 for an early metal's d and 0.7 for a metal's p."}, "notes": ["Our DFT code projects the states on free atoms' orbitals, made orthogonal by Löwdin's method, and our own script averages over energy, so counts and shares are approximate.", "A shell's centre is the mean energy of the middle 80% of its filled states, over all its element's atoms, and its marks are the means around their 10% and 90% points. Its count includes its share of the bonds, so a formally empty shell has one too.", "What a shell has below the lowest energy that is counted, as in the 2s bands of N, O and F, is left out, so its count can be short.", "Energies are from the valence-band top, and states are counted down to −12 eV. A shell may have gaps between its marks, so its centre is a mean and needn't be a level. Weight in a distant band can pull a mark far out, and the centre too.", "The shares of the highest filled and the lowest empty state are means over any states that are degenerate with them. Those within 0.3 eV can differ, since a flatter band nearby can outweigh that state.", "The rest of the states lies in shells that aren't named, such as most elements' outer s, or in no orbital, as between the atoms.", "The remaining notes are on the crystal's structure and ground state.", "In a crystal of molecules, the gap in r²SCAN+rVV10 was typically 35 to 45% narrower than by G₀W₀ in our tests."], "structure": {"cell": {"a": 9.211, "b": 9.347, "c": 10.009, "alpha": 68.49, "beta": 82.68, "gamma": 61.7}, "sites": [["C", "2i", 0.0494, -0.003, 0.1798], ["C", "2i", 0.0765, 0.9738, 0.7246], ["C", "2i", 0.0888, 0.2495, 0.6732], ["C", "2i", 0.0984, 0.2126, 0.2075], ["C", "2i", 0.1042, 0.8513, 0.6617], ["C", "2i", 0.1401, 0.0886, 0.1428], ["C", "2i", 0.1708, 0.0721, 0.6938], ["C", "2i", 0.1755, 0.3407, 0.6611], ["C", "2i", 0.1819, 0.3223, 0.1779], ["C", "2i", 0.2074, 0.4106, 0.0376], ["C", "2i", 0.228, 0.8153, 0.5501], ["C", "2i", 0.2314, 0.3434, 0.2929], ["C", "2i", 0.2754, 0.05, 0.0407], ["C", "2i", 0.2793, 0.5187, 0.0132], ["C", "2i", 0.3063, 0.4487, 0.2681], ["C", "2i", 0.33, 0.5373, 0.1282], ["C", "2i", 0.3432, 0.9911, 0.6948], ["C", "2i", 0.3482, 0.257, 0.6686], ["C", "2i", 0.4298, 0.0828, 0.6814], ["C", "2i", 0.4423, 0.3511, 0.6683], ["H", "2i", 0.0449, 0.6837, 0.331], ["H", "2i", 0.0768, 0.9004, 0.1317], ["H", "2i", 0.109, 0.4772, 0.6492], ["H", "2i", 0.1657, 0.3997, 0.9469], ["H", "2i", 0.1945, 0.7596, 0.4883], ["H", "2i", 0.2105, 0.2764, 0.4017], ["H", "2i", 0.2326, 0.9332, 0.4781], ["H", "2i", 0.2304, 0.1345, 0.9299], ["H", "2i", 0.2942, 0.5904, 0.904], ["H", "2i", 0.3247, 0.9169, 0.0443], ["H", "2i", 0.3526, 0.7228, 0.5989], ["H", "2i", 0.3449, 0.4626, 0.3587], ["H", "2i", 0.3766, 0.0676, 0.0654], ["H", "2i", 0.3872, 0.6207, 0.1083], ["H", "2i", 0.4118, 0.8537, 0.7119], ["H", "2i", 0.4034, 0.4059, 0.754], ["H", "2i", 0.4184, 0.4601, 0.5678], ["H", "2i", 0.4249, 0.7349, 0.3162], ["H", "2i", 0.4363, 0.984, 0.3149], ["N", "2i", 0.0178, 0.7629, 0.6957]], "relaxed_in": "r²SCAN+rVV10", "starting_structure": "a measured one from the Crystallography Open Database"}, "values": {"filled_shells": {"C 2p": {"electrons_per_atom": 2.9, "centre_eV": -4.56, "lower_mark_eV": -9.0, "upper_mark_eV": -1.0}, "H 1s": {"electrons_per_atom": 0.7, "centre_eV": -5.32, "lower_mark_eV": -9.8, "upper_mark_eV": -2.8}, "N 2p": {"electrons_per_atom": 3.6, "centre_eV": -3.21, "lower_mark_eV": -9.0, "upper_mark_eV": -0.6}}, "shares_within_0.3_eV_of_the_valence_band_top_percent": {"C 2p": 89, "N 2p": 5, "H 1s": 4, "the rest": 2}, "shares_within_0.3_eV_of_the_conduction_band_bottom_percent": {"C 2p": 84, "N 2p": 9, "H 1s": 2, "the rest": 5}, "shares_of_the_highest_filled_state_percent": {"C 2p": 93, "H 1s": 4, "N 2p": 2, "the rest": 1}, "shares_of_the_lowest_empty_state_percent": {"C 2p": 85, "N 2p": 8, "H 1s": 2, "the rest": 6}}, "ground_state": {"method": "r²SCAN+rVV10", "program": "our DFT code", "energy_above_hull_meV_per_atom": 132, "magnetic_order": "none"}, "notes_on_the_results": {"notes": ["The remaining notes are on the crystal's structure and ground state.", "Its volume ends 6% smaller than in the measured structure from which it began. The calculation leaves out thermal and zero-point expansion."]}, "run_times": {"this_property": ["Our DFT code, r²SCAN+rVV10 single point with density of states (80 atoms, 36 k-points, 336-point k-mesh for the density of states): 2.9 min on 16 vCPUs (AMD EPYC)."]}}